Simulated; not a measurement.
{"formula": "Cs2Li2B2P4O15", "space_group": "P-1", "property": "effective masses", "method": {"name": "r²SCAN without spin–orbit coupling or phonons, as the bare bands' conductivity masses, averaged over each edge's carriers at 300 K", "program": "The DFT code and BoltzTraP2 26.3.1", "known_error": "We have no test on bands as narrow as its holes', whose masses depend strongly on the functional, and whose real carriers often hop as small polarons, while in our tests the electrons' masses of 12 semiconductors were 8% off HSE06's."}, "notes": ["A carrier's mass is the harmonic mean over directions.", "The distance to the next band is the least at one k-point, among the states within 0.1 eV of the edge.", "A density-of-states mass gives the effective density of states at 300 K, and can lie under the conductivity mass where a band isn't parabolic.", "Values are capped at 50 mₑ. A heavier mass is only rough, and the interpolation's noise can make it far too light.", "Coordinates of k are in the reciprocal axes of the conventional cell.", "The remaining notes are on the crystal's structure and ground state.", "The gap in r²SCAN is typically 20 to 30% too narrow, by our tests."], "structure": {"cell": {"a": 7.074, "b": 7.817, "c": 13.988, "alpha": 86.57, "beta": 76.32, "gamma": 66.51}, "sites": [["Cs", "2i", 0.1004, 0.2404, 0.3483], ["Cs", "2i", 0.2816, 0.8159, 0.8638], ["Li", "2i", 0.2189, 0.2234, 0.0103], ["Li", "2i", 0.2854, 0.2553, 0.7773], ["B", "2i", 0.1366, 0.7192, 0.2835], ["B", "2i", 0.4616, 0.7554, 0.5094], ["P", "2i", 0.1672, 0.5791, 0.1065], ["P", "2i", 0.2642, 0.1109, 0.5963], ["P", "2i", 0.3477, 0.8419, 0.1271], ["P", "2i", 0.4864, 0.5253, 0.3566], ["O", "2i", 0.0328, 0.6764, 0.0367], ["O", "2i", 0.0192, 0.1944, 0.6264], ["O", "2i", 0.0386, 0.6665, 0.2147], ["O", "2i", 0.215, 0.9953, 0.0728], ["O", "2i", 0.2294, 0.8522, 0.2391], ["O", "2i", 0.2559, 0.371, 0.1065], ["O", "2i", 0.2998, 0.5465, 0.3094], ["O", "2i", 0.3135, 0.9516, 0.5207], ["O", "2i", 0.3188, 0.2643, 0.5324], ["O", "2i", 0.3295, 0.4595, 0.7153], ["O", "2i", 0.3659, 0.642, 0.0895], ["O", "2i", 0.3704, 0.0544, 0.6798], ["O", "2i", 0.3873, 0.6653, 0.4461], ["O", "2i", 0.4303, 0.1745, 0.8816], ["O", "2i", 0.4457, 0.6771, 0.6067]], "relaxed_in": "r²SCAN", "starting_structure": "a calculated one from the Materials Project"}, "values": {"electron_mass_mₑ": 0.54, "electron_masses_by_direction_mₑ": {"at 20° from [111]": 0.51, "at 26° from [10−1]": 0.54, "at 26° from [1−10]": 0.57}, "electron_density_of_states_mass_mₑ": 0.53, "effective_density_of_conduction_states_at_300_K_per_cm3": 9.7e+18, "conduction_bottom_at": "Γ", "distance_to_the_next_conduction_band_eV": 0.65, "hole_mass_mₑ": 32, "hole_masses_by_direction_mₑ": {"at 10° from b": 19, "at 14° from a": 23, "normal to the ab plane": "over 50"}, "hole_density_of_states_mass_mₑ": 11, "effective_density_of_valence_states_at_300_K_per_cm3": 9.8e+20, "valence_top_at": "zone-boundary point k = (0.5, 0, 0.5)", "distance_to_the_next_valence_band_eV": 0.01}, "ground_state": {"method": "r²SCAN", "program": "dft", "energy_above_hull_meV_per_atom": 0, "magnetic_order": "none"}, "notes_on_the_results": {"notes": ["Holes, whose edge lies at the zone-boundary point k = (0.5, 0, 0.5): 19.4 mₑ at 10° from b, 23.3 at 14° from a and 4500 normal to the ab plane, with a harmonic mean of 31.6. Their density-of-states mass, with all bands and valleys, is 11.5 mₑ. At the edge's own wavevector, the next band lies 0.09 eV lower. Among the states within 0.1 eV of the edge, that vertical distance falls to about 0.01 eV."]}, "run_times": {"this_property": ["r²SCAN single point with band energies, 6 runs (50 atoms, 18 k-points): from 18 s (bands at 20 k-points) to 2.2 min (bands at 320 k-points) on 16 vCPUs (AMD EPYC), summing to 7.2 min.", "BoltzTraP2, band interpolation and Boltzmann transport (50 atoms, 8 bands, 421 irreducible k-points): 18 s on 4 vCPUs (AMD EPYC).", "Together these used 1.9 vCPU-hours."]}}